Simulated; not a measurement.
{"formula": "Nb3Sn", "space_group": "Pm-3n", "property": "sound speeds, the Debye temperature, and rough estimates of the thermal conductivity", "method": {"name": "Christoffel's equation for sound, starting from the crystal as relaxed in revPBE", "program": "dft", "run_in": "revPBE", "by_quantity": ["Debye temperature, longitudinal speed of sound, transverse speed of sound: revPBE, from the elastic constants"], "in_general": "The elastic constants, from strained cells in the ground state's own method, give the speeds and the Debye temperature. Cahill's model gives the conductivity of a glass, and Slack's formula a rough one for the crystal, with no scattering calculated and the anharmonicity guessed from Poisson's ratio. In our test on 51 measured crystals, with r²SCAN's elastic constants, Slack's was typically off by a factor of 2.6, either way. The ground state's own program gives the stresses. Our own scripts fit the elastic constants to them, and apply the published formulas."}, "values": {"longitudinal_sound_speed_of_a_polycrystal_in_km/s": 4.75, "shear_sound_speed_of_a_polycrystal_in_km/s": 1.8, "Debye_mean_of_the_sound_speeds_in_km/s": 2.03, "highest_sound_speed_in_any_direction_in_km/s": 4.88, "lowest_sound_speed_in_any_direction_in_km/s": 1.65, "acoustic_impedance_of_a_polycrystal_in_MRayl": 41.1, "Debye_temperature_from_the_elastic_constants_in_K": 227, "least_lattice_thermal_conductivity_at_300_K_by_Cahill's_model_in_W/(m_K)": 0.6, "lattice_thermal_conductivity_at_300_K_by_Slack's_formula_in_W/(m_K)": null}, "structure": {"cell": {"a": 5.341}, "sites": [["Nb", "6c", 0.25, 0, 0.5], ["Sn", "2a", 0, 0, 0]], "relaxed_in": "revPBE", "starting_structure": "a measured one from the Crystallography Open Database"}, "notes_on_the_results": {"notes": ["Sound, from the elastic constants by the DFT code's revPBE: in a polycrystal 4.75 km/s lengthwise and 1.80 in shear, from a bulk modulus of 158 GPa, a shear modulus of 28.0 GPa and a density of 8.66 g/cm³. Its acoustic impedance is 41.1 MRayl.", "The three waves' speeds in km/s are 4.88, 1.65 and 1.65 along a. Over all directions they range from 1.65 to 4.88.", "Debye temperature: 227 K, from a mean speed of 2.03 km/s, which is over the single crystal's directions and weights the slowest waves most.", "Cahill's model gives 0.60 W/(m K) at 300 K for the conductivity that its lattice would have as a glass, which is roughly the least that it could have.", "In revPBE it is a metal, whose electrons carry and scatter heat, so Slack's estimate is left out."]}, "run_times": {"this_calculation": ["revPBE relaxation in a fixed cell for the elastic constants, 2 runs (8 atoms, 13×13×13 k-mesh, 6 steps): 35 to 41 s each on 16 vCPUs (AMD EPYC)."]}}